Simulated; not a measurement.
{"formula": "Co2TeO3", "space_group": "C2/c", "property": "Bader charges", "method": {"name": "r²SCAN+U (U = 2.3 eV on Co), with Bader's analysis of the density", "program": "our DFT code", "known_error": "In our tests on over 100 crystals, our DFT code's and VASP's mean charges of an element differed by 0.01 e in the median, and by about 0.3 e at most, in perchlorates, where our DFT code's match a calculation with all the electrons."}, "notes": ["A Bader charge is not an oxidation state: in a salt it's usually smaller, and in an alloy it also counts how the atoms share the space.", "Our own script averages the atoms' charges, and gives any maximum of the density on a bond between two like atoms of a non-metal or metalloid to those atoms.", "The values leave out spin–orbit coupling.", "The remaining notes are on the crystal's structure and ground state.", "In our tests on oxides, the gap in r²SCAN with a U missed measured ones by 0.5 eV on average, and was about as often too wide as too narrow.", "r²SCAN+U can choose the wrong magnetic order, or give one to a crystal that really has none."], "values": {"mean_charges_e": {"Co": 1.3, "Te": 1.14, "O": -1.25}, "mean_basin_volumes_Å3": {"Co": 11.5, "Te": 23.7, "O": 12.5}}, "structure": {"cell": {"a": 10.802, "b": 5.544, "c": 6.579, "beta": 121.24}, "sites": [["Co", "8f", 0.1817, 0.1299, 0.2776], ["Te", "4e", 0, 0.5805, 0.25], ["O", "4e", 0, 0.2216, 0.25], ["O", "8f", 0.2251, 0.4896, 0.3792]], "relaxed_in": "r²SCAN+U (U = 2.3 eV on Co)", "starting_structure": "a calculated one from the Alexandria database"}, "ground_state": {"method": "r²SCAN+U", "program": "our DFT code", "energy_above_hull_meV_per_atom": 250, "magnetic_order": "antiferromagnetic"}, "run_times": {"this_property": ["Our DFT code, r²SCAN+U single point with Bader charges (24 atoms, 120 k-points, spin-polarised): 84 s on 16 vCPUs (AMD EPYC)."]}}